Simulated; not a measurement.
{"formula": "NaPaNpSe4", "space_group": "Imma", "property": "Mössbauer parameters", "of": {"nucleus": "237Np"}, "method": {"name": "r²SCAN+rVV10", "program": "dft", "known_error": "In our tests its isomer shifts missed 6 measured ones by 6 mm/s on average, of a range of 92."}, "notes": ["The parameters are for atoms at rest. They are calculated with harder PAW data than usual. Velocities are for the γ ray of 59.54 keV. The coupling is eQVzz, for the ground level's tabulated quadrupole moment Q of +3886 mb (Stone, IAEA, INDC(NDS)-0833, 2021).", "The isomer shift is against NpAl₂, from the density at the nucleus by a straight line that is fitted to the measured shifts of 6 sites. So few sites, of which only one is in a metal, make the known error itself unsure. The one of Np(VI) was missed by 16 mm/s when it was left out of the fit. We haven't compared this nucleus's calculated couplings with measured ones.", "Spin–orbit coupling is left out, which can move the gradients at and beside Pa and Np. In our tests it moved some heavy elements' by next to nothing, and Bi's in Bi₂Se₃ by over half.", "The gradients are those of the magnetic state, whose order, uneven filling of the orbitals or slight distortion can give a site a gradient or an asymmetry that the structure's symmetry forbids.", "The remaining notes are on the crystal's structure and ground state.", "Few compounds of Pa have been made, so a missing competing phase is likelier than usual.", "A partly filled 5f shell has several states in r²SCAN, and a calculation can end in one that is up to 0.1 eV per atom above the lowest, with another gap and another ranking of the magnetic orders.", "The ground state's moments on protactinium and neptunium are the spins alone, without the orbital moments that spin–orbit coupling brings. The real moments on protactinium and neptunium, and their order, may be quite different, or they may vanish.", "r²SCAN puts the filled 5f levels of protactinium and neptunium too high and the empty ones too low, so the real gap may be much wider than r²SCAN's.", "The ground state's two gaps alone don't show whether spin–orbit coupling has inverted the bands.", "With spin–orbit coupling a gap in r²SCAN+rVV10 is usually too narrow, unless the bands are inverted, so it needn't be nearer the real one than the gap without.", "r²SCAN+rVV10 can choose the wrong magnetic order, or give one to a crystal that really has none."], "values": {"sites": {"Np": {"isomer_shift_mm_per_s": 22, "quadrupole_coupling_mm_per_s": null}}}, "structure": {"cell": {"a": 8.574, "b": 8.599, "c": 12.079}, "sites": [["Na", "4e", 0, 0.25, 0.6217], ["Pa", "4c", 0.25, 0.25, 0.25], ["Np", "4a", 0, 0, 0], ["Se", "8h", 0, 0.0249, 0.2439], ["Se", "8i", 0.2312, 0.25, 0.0145]], "relaxed_in": "r²SCAN+rVV10", "starting_structure": "a calculated one from the Alexandria database"}, "ground_state": {"method": "r²SCAN+rVV10", "program": "dft", "energy_above_hull_meV_per_atom": 79, "magnetic_order": "ferromagnetic"}, "notes_on_the_results": {"notes": ["At Np the calculation gives a quadrupole coupling eQVzz of −33.48 mm/s, from Vzz = −17.1 at 49° to its shortest bond (to Se) and η = 0.39, with Vzz in 10²¹ V/m².", "No quadrupole coupling is given as a value, since the f shell may be partly filled, and this calculation can't be relied on for which of its orbitals are filled.", "No hyperfine field is given, since at Np it usually comes mostly from the 5f electrons' orbital moment, which needs spin–orbit coupling."]}, "run_times": {"this_property": ["r²SCAN+rVV10 single point with electric field gradients (14 atoms, 128 k-points, spin-polarised, 800 eV cutoff): 11 min on 16 vCPUs (Intel Xeon)."]}}